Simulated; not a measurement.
{"series": "Capture at the (+3/+2) level of S_C in 4H-SiC, alone and with a neighbouring defect", "what_changes": "the neighbour", "about": "These values are gathered from the members' own records, and the series may have further members that aren't given here. A pair of members is compared in the methods that have both. The methods disagree on it if two put it in opposite orders, each by more than any stated margin, and it's otherwise too close to tell if one is within that margin. Signs are counted likewise. A percentage is null where the mean size is within the margin. Agreement between methods doesn't show that they're right.", "quantities": [{"quantity": "the level above the valence band, in eV", "methods_and_checks": ["DFT, in supercells of 120 to 224 sites, with the screened hybrid HSE06, r²SCAN with 1/ε∞ of exact exchange (DD-r²SCAN), the middle-range hybrid HISS and plain r²SCAN. Each has its own band edges and its own curves, along the line between the two charges' minima. A small v is a vacancy. HSE06's levels passed their lab check, missing 55 measured ones, mostly in Si, Ge and GaN, by 0.13 eV on average (10% of the gap), while HISS's and r²SCAN's failed it. HSE06's differences within a host missed by 0.14 eV, nearly their own mean size, its only three in oxides were about 0.4 eV too shallow, and no gate oxide or silicon nitride was checked."], "members": [{"member": "S_C–v_C", "note": "It lies on the hexagonal site of C and the quasi-cubic site of C. Its own record has further notes.", "DD-r²SCAN": 0.77, "HISS": 0.89, "r²SCAN": 0.26}, {"member": "S_C–C_i", "note": "It lies on the quasi-cubic site of C. Its own record has further notes. At the charge +3 the two parts aren't bonded to each other, but lie on opposite sides of one Si. At the charge +2 the two parts aren't bonded to each other, but lie on opposite sides of one Si. It's outside the gap in r²SCAN.", "DD-r²SCAN": 0.35, "HISS": 0.39}, {"member": "N_C–S_C", "note": "It lies on the hexagonal site of C and the hexagonal site of C. Its own record has further notes.", "HSE06": 2.0, "DD-r²SCAN": 2.08, "HISS": 2.37, "r²SCAN": 1.52}, {"member": "O_C–S_C", "note": "It lies on the quasi-cubic site of C and the quasi-cubic site of C. +3 is never the stable charge. Its own record has further notes.", "HSE06": 0.46, "DD-r²SCAN": 0.65, "HISS": 0.75}, {"member": "S_C–F_i", "note": "It lies on the quasi-cubic site of C. +2 is never the stable charge. Its own record has further notes."}, {"member": "P_C–S_C", "note": "It lies on the hexagonal site of C and the quasi-cubic site of C. Its own record has further notes.", "HSE06": 2.17, "DD-r²SCAN": 2.28, "HISS": 2.56, "r²SCAN": 1.7}, {"member": "P_Si–S_C", "note": "It lies on the hexagonal site of C and the quasi-cubic site of Si. Its own record has further notes.", "HSE06": 1.36, "HISS": 1.66, "r²SCAN": 0.92}, {"member": "S_C–S_C", "note": "It lies on the hexagonal site of C and the quasi-cubic site of C. Its own record has further notes.", "HSE06": 1.89, "DD-r²SCAN": 2.08, "HISS": 2.29, "r²SCAN": 1.5}, {"member": "S_C–V_Si", "note": "It lies on the quasi-cubic site of C and the quasi-cubic site of Si.", "HSE06": 0.21, "DD-r²SCAN": 0.32}, {"member": "As_Si–S_C", "note": "It lies on the hexagonal site of C and the hexagonal site of Si. Its own record has further notes.", "HSE06": 1.36, "HISS": 1.66, "r²SCAN": 0.93}]}, {"quantity": "the mean of the two charges' relaxation energies, in eV"}, {"quantity": "the classical barrier to capturing an electron, in eV, where the level is in the gap and the curves give one under 2.5", "methods_and_checks": ["DFT, in supercells of 120 to 224 sites, with the screened hybrid HSE06, r²SCAN with 1/ε∞ of exact exchange (DD-r²SCAN), the middle-range hybrid HISS and plain r²SCAN. Each has its own band edges and its own curves, along the line between the two charges' minima. A small v is a vacancy. These missed their lab check: half of 16 in HSE06 were 0.12 to 2.3 eV where the measured activation energy is under 0.09, so a high one doesn't show that the real capture is slow."], "members": [{"member": "S_C–v_C", "note": "It lies on the hexagonal site of C and the quasi-cubic site of C. Its own record has further notes. HSE06's is over 2.5. r²SCAN's rests on an extended curve."}, {"member": "S_C–C_i", "note": "It lies on the quasi-cubic site of C. Its own record has further notes. At the charge +3 the two parts aren't bonded to each other, but lie on opposite sides of one Si. At the charge +2 the two parts aren't bonded to each other, but lie on opposite sides of one Si. HSE06's is over 2.5."}, {"member": "N_C–S_C", "note": "It lies on the hexagonal site of C and the hexagonal site of C. Its own record has further notes. HSE06's is 0.1 to 0.3, by where the extension begins."}, {"member": "O_C–S_C", "note": "It lies on the quasi-cubic site of C and the quasi-cubic site of C. +3 is never the stable charge. Its own record has further notes. HSE06's is not found, as the level stops moving."}, {"member": "S_C–F_i", "note": "It lies on the quasi-cubic site of C. +2 is never the stable charge. Its own record has further notes. HSE06's, DD-r²SCAN's, HISS's and r²SCAN's rest on an extended curve.", "HSE06": 0.0, "HISS": 0.0}, {"member": "P_C–S_C", "note": "It lies on the hexagonal site of C and the quasi-cubic site of C. Its own record has further notes. HSE06's is 0.3 to 0.7, by where the extension begins."}, {"member": "P_Si–S_C", "note": "It lies on the hexagonal site of C and the quasi-cubic site of Si. Its own record has further notes. HSE06's and r²SCAN's rest on an extended curve."}, {"member": "S_C–S_C", "note": "It lies on the hexagonal site of C and the quasi-cubic site of C. Its own record has further notes. HSE06's is not found, as the level stops moving."}, {"member": "S_C–V_Si", "note": "It lies on the quasi-cubic site of C and the quasi-cubic site of Si. HSE06's is over 2.5."}, {"member": "As_Si–S_C", "note": "It lies on the hexagonal site of C and the hexagonal site of Si. Its own record has further notes. HSE06's, DD-r²SCAN's and r²SCAN's rest on an extended curve."}]}, {"quantity": "the classical barrier to capturing a hole, in eV, where the level is in the gap and the curves give one under 2.5", "methods_and_checks": ["DFT, in supercells of 120 to 224 sites, with the screened hybrid HSE06, r²SCAN with 1/ε∞ of exact exchange (DD-r²SCAN), the middle-range hybrid HISS and plain r²SCAN. Each has its own band edges and its own curves, along the line between the two charges' minima. A small v is a vacancy. These missed their lab check: half of 16 in HSE06 were 0.12 to 2.3 eV where the measured activation energy is under 0.09, so a high one doesn't show that the real capture is slow."], "members": [{"member": "S_C–v_C", "note": "It lies on the hexagonal site of C and the quasi-cubic site of C. Its own record has further notes.", "HSE06": 0.0, "r²SCAN": 0.04}, {"member": "S_C–C_i", "note": "It lies on the quasi-cubic site of C. Its own record has further notes. At the charge +3 the two parts aren't bonded to each other, but lie on opposite sides of one Si. At the charge +2 the two parts aren't bonded to each other, but lie on opposite sides of one Si.", "HSE06": 0.07, "DD-r²SCAN": 0.03, "HISS": 0.03}, {"member": "N_C–S_C", "note": "It lies on the hexagonal site of C and the hexagonal site of C. Its own record has further notes."}, {"member": "O_C–S_C", "note": "It lies on the quasi-cubic site of C and the quasi-cubic site of C. +3 is never the stable charge. Its own record has further notes.", "HSE06": 0.08, "DD-r²SCAN": 0.04, "HISS": 0.03}, {"member": "S_C–F_i", "note": "It lies on the quasi-cubic site of C. +2 is never the stable charge. Its own record has further notes."}, {"member": "P_C–S_C", "note": "It lies on the hexagonal site of C and the quasi-cubic site of C. Its own record has further notes."}, {"member": "P_Si–S_C", "note": "It lies on the hexagonal site of C and the quasi-cubic site of Si. Its own record has further notes.", "HSE06": 0.06, "DD-r²SCAN": 0.07, "HISS": 0.09, "r²SCAN": 0.0}, {"member": "S_C–S_C", "note": "It lies on the hexagonal site of C and the quasi-cubic site of C. Its own record has further notes."}, {"member": "S_C–V_Si", "note": "It lies on the quasi-cubic site of C and the quasi-cubic site of Si.", "HSE06": 0.03, "HISS": 0.07, "r²SCAN": 0.06}, {"member": "As_Si–S_C", "note": "It lies on the hexagonal site of C and the hexagonal site of Si. Its own record has further notes.", "HSE06": 0.09}]}]}